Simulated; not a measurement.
{"formula": "NbZn3", "space_group": "Pm-3m", "property": "orbital make-up of the electronic states", "method": {"name": "r²SCAN, with Löwdin's projections of the states", "program": "our DFT code", "known_error": "In our tests on 61 crystals, our DFT code and VASP agreed within 0.05 eV on a centre and 1 point on a share nine times in ten, but another choice of orbitals often changes a share by 10 to 60% of itself, and typically moves a centre by 0.1 eV, or by 0.3 for an early metal's d and 0.7 for a metal's p."}, "notes": ["Our DFT code projects the states on free atoms' orbitals, made orthogonal by Löwdin's method, and our own script averages over energy, so counts and shares are approximate.", "A shell's centre is the mean energy of the middle 80% of its filled states, over all its element's atoms, and its marks are the means around their 10% and 90% points. Its count includes its share of the bonds, so a formally empty shell has one too.", "In our tests against measurement (in arXiv:1505.05245 and arXiv:2007.11150), r²SCAN put the d states of Zn and Cd 1.6 to 3.2 eV too high.", "Energies are from the Fermi level, and states are counted down to −17 eV. A shell may have gaps between its marks, so its centre is a mean and needn't be a level. Weight in a distant band can pull a mark far out, and the centre too.", "Densities of states are of both spins, and are converged to about 5%, except beside narrow peaks and in dips. Those at the Fermi level are averaged over about 0.1 eV, so beside a steep edge they take in its tail.", "The rest of the states lies in shells that aren't named, such as most elements' outer s, or in no orbital, as between the atoms. Most metals' empty p shells aren't projected on, so their neighbours' counts and shares take in part of that weight."], "values": {"filled_shells": {"Nb 4d": {"electrons_per_atom": 5.3, "centre_eV": -1.66, "lower_mark_eV": -5.6, "upper_mark_eV": -0.4}, "Zn 3d": {"electrons_per_atom": 9.9, "centre_eV": -7.09, "lower_mark_eV": -7.6, "upper_mark_eV": -6.6}}, "states_at_the_fermi_level_per_eV_per_atom": 0.32, "mean_states_per_eV_per_atom_in_ranges_from_the_fermi_level": {"−1.5 to 0 eV": 0.71, "−0.3 to 0 eV": 0.38, "0 to 0.3 eV": 0.28, "0 to 1.5 eV": 0.23}, "shares_at_the_fermi_level_percent": {"Nb 4d": 78, "Zn 3d": 3, "the rest": 19}, "states_at_the_fermi_level_per_eV_per_atom_of_its_element": {"Nb 4d": 1.0, "Zn 3d": 0.013}}, "structure": {"cell": {"a": 3.901}, "sites": [["Nb", "1a", 0, 0, 0], ["Zn", "3c", 0, 0.5, 0.5]], "relaxed_in": "r²SCAN", "starting_structure": "a measured one from the Crystallography Open Database"}, "ground_state": {"method": "r²SCAN", "program": "our DFT code", "energy_above_hull_meV_per_atom": 0, "magnetic_order": "none"}, "notes_on_the_results": {"notes": ["Within 1.5 eV of the Fermi level the density of states, per eV and atom and averaged over about 0.1 eV, is highest (1.13) at −1.10 eV. It stays above half of that from −1.38 to −0.43 eV. Within 1.5 eV of the Fermi level it is lowest (0.15) at +1.25 eV."]}, "run_times": {"this_property": ["Our DFT code, r²SCAN single point with density of states (4 atoms, 9×9×9 k-mesh, 17×17×17 k-mesh for the density of states): 4 s on 4 vCPUs (AMD EPYC)."]}}